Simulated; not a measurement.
{"formula": "Ca3Ga2Sn4", "space_group": "C2/m", "property": "orbital make-up of the electronic states", "method": {"name": "r²SCAN, with Löwdin's projections of the states", "program": "our DFT code", "known_error": "In our tests on 61 crystals, our DFT code and VASP agreed within 0.05 eV on a centre and 1 point on a share nine times in ten, but another choice of orbitals often changes a share by 10 to 60% of itself, and typically moves a centre by 0.1 eV, or by 0.3 for an early metal's d and 0.7 for a metal's p."}, "notes": ["Our DFT code projects the states on free atoms' orbitals, made orthogonal by Löwdin's method, and our own script averages over energy, so counts and shares are approximate.", "A shell's centre is the mean energy of the middle 80% of its filled states, over all its element's atoms, and its marks are the means around their 10% and 90% points. Its count includes its share of the bonds, so a formally empty shell has one too.", "Energies are from the Fermi level, and states are counted down to −17 eV. A shell may have gaps between its marks, so its centre is a mean and needn't be a level. Weight in a distant band can pull a mark far out, and the centre too.", "Densities of states are of both spins, and are converged to about 5%, except beside narrow peaks and in dips. Those at the Fermi level are averaged over about 0.1 eV, so beside a steep edge they take in its tail.", "The rest of the states lies in shells that aren't named, such as most elements' outer s, or in no orbital, as between the atoms. Most metals' empty p shells aren't projected on, so their neighbours' counts and shares take in part of that weight.", "The empty d shell of Ca is projected on for the shares, and not for the counts.", "The d shell of Ca is wide enough to take in part of the neighbours' states, so its weight at the Fermi level can be too high.", "These states are calculated without spin–orbit coupling, which would split Sn 5p."], "values": {"filled_shells": {"Ga 4s": {"electrons_per_atom": 1.2, "centre_eV": -6.39, "lower_mark_eV": -9.4, "upper_mark_eV": -3.0}, "Ga 4p": {"electrons_per_atom": 2.3, "centre_eV": -3.19, "lower_mark_eV": -7.9, "upper_mark_eV": -0.7}, "Sn 5s": {"electrons_per_atom": 1.5, "centre_eV": -6.93, "lower_mark_eV": -9.1, "upper_mark_eV": -2.9}, "Sn 5p": {"electrons_per_atom": 3.2, "centre_eV": -1.96, "lower_mark_eV": -5.4, "upper_mark_eV": -0.4}}, "states_at_the_fermi_level_per_eV_per_atom": 0.36, "mean_states_per_eV_per_atom_in_ranges_from_the_fermi_level": {"−1.5 to 0 eV": 0.58, "−0.3 to 0 eV": 0.46, "0 to 0.3 eV": 0.3, "0 to 1.5 eV": 0.31}, "shares_at_the_fermi_level_percent": {"Sn 5p": 58, "Ca 3d": 22, "Ga 4p": 12, "Sn 5s": 3, "Ga 4s": 1, "the rest": 3}, "states_at_the_fermi_level_per_eV_per_atom_of_its_element": {"Ca 3d": 0.24, "Ga 4s": 0.023, "Ga 4p": 0.2, "Sn 5s": 0.023, "Sn 5p": 0.48}}, "structure": {"cell": {"a": 16.647, "b": 4.418, "c": 7.196, "beta": 110.79}, "sites": [["Ca", "2a", 0, 0, 0], ["Ca", "4i", 0.1397, 0, 0.6099], ["Ga", "4i", 0.3412, 0, 0.0408], ["Sn", "4i", 0.2057, 0, 0.2033], ["Sn", "4i", 0.4927, 0, 0.6862]], "relaxed_in": "r²SCAN", "starting_structure": "a calculated one from the Alexandria database"}, "ground_state": {"method": "r²SCAN", "program": "our DFT code", "energy_above_hull_meV_per_atom": 97, "magnetic_order": "none"}, "notes_on_the_results": {"notes": ["Within 1.5 eV of the Fermi level the density of states, per eV and atom and averaged over about 0.1 eV, is highest (0.71) at −1.45 eV. It stays above half of that from −2.68 to +0.03 eV, which reaches beyond those 1.5 eV. Within 1.5 eV of the Fermi level it is lowest (0.21) at +0.65 eV."]}, "run_times": {"this_property": ["Our DFT code, r²SCAN single point with density of states, 2 runs (9 atoms, 384 k-points, 2,560-point k-mesh for the density of states): 69 to 89 s each on 16 vCPUs (Intel Xeon).", "Of these, the runs added for the analysis of the shells (methods run: r²SCAN) used 18 vCPU-minutes.", "Of these, the runs added for the analysis of the Fermi level (methods run: r²SCAN) used 24 vCPU-minutes.", "A calculation may also rest on runs that weren't added for it."]}}